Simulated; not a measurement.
{"material": "amorphous SiO₂/largely crystalline HfO₂ with an oxide layer of 50% Na and 50% Tc, at 10.9×10¹⁴ cations/cm²", "family": "thinner and thicker dipole layers between amorphous silica and largely crystalline hafnia", "design": {"dopant": "Na", "codopant": "Tc", "share": 50, "cations": 12}, "added_cations_1e14_per_cm2": {"Na": 5.44, "Tc": 5.44}, "method": "Learned potentials made this structure. NEP89 quenched the two films, and PET-MAD relaxed them, and then, with every mass set to 25 u, melted the middle of the stack at 5000 K, held it at 3200 K for 4.5 ps, cooled it to 1400 K in 9 ps and then to 100 K, and relaxed it. r²SCAN at 500 eV (PAW, Γ point, dipole correction) then relaxed it for up to 12 steps, towards 0.12 eV/Å. Atoms tagged 0 stayed where the potentials put them, and those tagged 2 moved as one body. The undoped stacks' and crystalline oxides' values were calculated beforehand in the DFT code, with the same PAW files. A threshold shift is the vacuum step of a blank, which is the same stack with a layer of HfO₂, less this stack's. In trials with Tc alone, at eight cations a cell, no chain of bonds joined the silica to the hafnia in 8 of 11 cells. The shift of such a cell is that of two separate faces with the oxide between them, and not of a bonded gate stack. The blank's layer has as many cations as this one. What HSE06 adds to the blank is taken from a blank with eight. No cell was tested for whether bonds still join the silica to the hafnia.", "check_against_measurements": "At this dose the method failed its check. With La, Al and Y, mean shifts from the blank were 0.37 V off, where predicting no shift gives 0.29, though the three came out in the measured order. From the stack with no layer, which wasn't the check's zero, they were 0.20 V off. The measured values were interpolated or scaled from other doses, and the other elements and quantities are unchecked at this one. No measured shift was compared for Na. No measured shift was compared for Tc.", "limits": "There is no silicon channel, gate metal or fixed charge, and the layer was put at the interface by hand. The potentials have no explicit long-range electrostatics. PET-MAD's energies favour large dipoles more than r²SCAN's do, so it probably exaggerates differences between layers. The slab's free faces can set its gap. The melt's height is fixed by an assumed volume for each oxide, which the added thickness mostly repeats.", "note": "This is one small glass. Its step scatters from glass to glass by 0.6 to 1.2 V, depending on the layer, so only the mean of many is a prediction. A state's shares are as the DFT code divides it among the atoms, and another division would give other shares.", "zero_of_the_shifts": "The blank only adds HfO₂ to HfO₂, which should shift nothing, yet its vacuum step lies 0.41 ± 0.05 V from that of the stack with no layer, for an unknown cause. So the zero of these shifts is unsure by about that much, and those from the blank were mostly more negative than the measured ones.", "r2SCAN": {"vacuum_step_hafnia_less_silica_eV": 0.612, "slab_gap_eV": 1.17, "highest_filled_state_shares": {"O": 0.96, "Si": 0.0, "Hf": 0.04, "Na": 0.0, "Tc": 0.0}, "lowest_empty_state_shares": {"O": 0.48, "Si": 0.0, "Hf": 0.03, "Na": 0.0, "Tc": 0.49}, "threshold_shift_V": -2.441, "largest_force_left_eV_per_angstrom": 0.087, "dopants": {"Na": {"effective_coordination_number": 4.16, "oxygen_bond_angstrom": 2.336, "share_of_its_oxygens_on_Si": 0.25, "share_of_its_oxygens_on_Hf": 0.2}, "Tc": {"effective_coordination_number": 4.2, "oxygen_bond_angstrom": 1.739, "share_of_its_oxygens_on_Si": 0.0, "share_of_its_oxygens_on_Hf": 0.5}}, "Si_O_Si_bridges": 47, "oxygens_on_one_Si": 2, "O_O_bonds": 0}, "structure_from_the_learned_potentials": {"cell_angstrom": [10.5, 10.5, 32.0], "elements": "O Si O O O O Si O O O Si O O O Si O O Si O Si O Si O O O Si O Si Si O Si Si O O O O Si O O O O O Si O O O O O Si Si Si Si O O O O O O O O Si O O Si Si Si O O Si O Si O O Hf O Hf Hf Hf Hf O Hf O Hf Hf O O Hf O Hf O Hf O Hf O O Hf O O O Hf O Hf O O O O O O O O O O Hf O O O O O O O O O O O Hf Hf Hf O Hf O O Hf O O O O Hf O Hf O Hf O O O Na O O Tc O Na O O O O O Na O O Tc O O O O Tc O Tc O Na Na Tc Tc Na O O O O O O O O", "tags": "010100001001101001000101011101000010001111011110110101011011111010010011112211221221121212112222111112212221122121222111122212211112121112222121111111111111111111111111111111111111", "positions_angstrom": [[2.121, 7.28, 5.178], [5.919, 9.141, 9.766], [10.264, 1.556, 7.913], [5.456, 1.905, 14.133], [2.691, 8.242, 7.667], [8.355, 8.876, 6.732], [4.831, 10.38, 6.061], [0.05, 10.174, 5.952], [6.2, 1.715, 11.846], [6.27, 8.581, 8.3], [0.687, 0.964, 6.689], [2.352, 9.221, 11.476], [1.466, 2.558, 9.825], [10.127, 7.461, 5.549], [3.018, 7.858, 10.786], [0.096, 8.623, 7.964], [5.405, 4.219, 6.327], [5.363, 4.539, 9.839], [1.073, 3.748, 7.517], [0.381, 2.865, 8.672], [3.674, 9.359, 5.483], [9.062, 3.362, 10.837], [3.021, 3.514, 5.654], [7.196, 6.942, 12.802], [0.8, 4.905, 5.194], [5.372, 3.618, 14.132], [9.53, 0.002, 16.951], [5.62, 0.733, 12.982], [0.868, 6.426, 5.761], [8.424, 4.652, 11.579], [1.425, 3.586, 5.942], [3.498, 0.993, 8.284], [4.831, 1.484, 5.587], [4.603, 10.494, 7.654], [6.163, 0.292, 9.707], [6.742, 6.724, 6.57], [9.913, 8.779, 6.502], [4.023, 2.496, 7.886], [3.365, 0.676, 9.871], [1.901, 4.101, 12.008], [8.865, 8.986, 12.917], [6.026, 3.073, 9.581], [6.857, 8.356, 6.814], [3.876, 4.31, 10.443], [3.239, 6.532, 11.756], [9.762, 3.785, 9.424], [6.075, 5.395, 11.014], [1.055, 6.288, 7.38], [3.34, 4.875, 11.864], [7.111, 5.394, 12.264], [1.317, 7.613, 8.27], [7.411, 8.602, 12.47], [0.813, 2.128, 5.539], [6.971, 8.667, 10.893], [2.126, 0.716, 7.431], [4.167, 0.257, 12.453], [1.865, 1.287, 11.978], [6.137, 9.443, 5.818], [8.203, 2.048, 10.396], [1.783, 7.374, 9.805], [2.982, 0.238, 11.392], [10.215, 2.739, 11.821], [4.14, 4.319, 13.181], [5.452, 5.758, 6.941], [6.621, 1.731, 10.306], [3.242, 7.932, 6.149], [4.287, 6.706, 6.334], [4.435, 8.479, 10.194], [4.372, 2.923, 6.343], [5.309, 5.519, 8.547], [1.283, 2.718, 11.434], [10.315, 2.635, 16.222], [4.271, 0.223, 18.129], [6.274, 7.952, 22.824], [2.501, 3.396, 24.801], [4.251, 4.81, 25.287], [4.589, 6.855, 20.449], [9.587, 3.646, 22.646], [4.251, 10.057, 25.301], [6.005, 5.922, 25.007], [5.862, 0.491, 22.052], [9.5, 3.392, 24.805], [0.751, 4.807, 25.287], [2.574, 8.92, 22.645], [2.939, 5.749, 20.574], [2.501, 0.67, 25.005], [9.824, 7.906, 22.785], [4.25, 8.683, 26.772], [0.114, 0.222, 21.319], [7.747, 3.435, 26.76], [2.662, 10.057, 19.071], [5.092, 3.934, 15.65], [9.502, 2.141, 26.389], [2.5, 8.644, 24.817], [4.247, 3.438, 26.758], [0.752, 10.056, 25.301], [4.591, 2.29, 22.06], [8.002, 7.256, 23.132], [10.155, 1.799, 22.358], [7.618, 2.556, 20.217], [3.982, 8.446, 19.277], [7.753, 4.808, 25.291], [0.75, 6.242, 26.818], [7.184, 9.87, 23.046], [4.252, 0.999, 26.817], [5.998, 3.398, 24.803], [5.998, 8.645, 24.817], [9.076, 3.799, 20.716], [0.72, 4.686, 23.171], [0.752, 0.998, 26.819], [0.754, 3.436, 26.758], [7.122, 2.142, 22.205], [2.501, 7.389, 26.396], [4.205, 4.772, 23.175], [7.756, 6.242, 26.821], [9.501, 0.665, 25.01], [6.003, 0.67, 25.007], [0.754, 9.829, 23.166], [10.269, 7.386, 19.113], [7.916, 6.042, 19.218], [9.43, 9.155, 21.386], [9.502, 5.92, 25.003], [9.499, 8.641, 24.816], [4.251, 6.243, 26.816], [6.013, 4.085, 22.405], [7.75, 10.055, 25.303], [6.001, 2.146, 26.388], [2.315, 3.37, 21.605], [2.466, 5.544, 22.495], [8.039, 9.33, 18.961], [5.991, 6.121, 21.689], [2.502, 2.146, 26.387], [4.307, 9.954, 23.168], [2.5, 5.922, 25.002], [1.746, 1.284, 20.183], [1.762, 9.374, 20.821], [5.725, 9.668, 19.004], [7.751, 0.996, 26.822], [9.503, 7.388, 26.396], [0.751, 8.683, 26.772], [6.003, 7.391, 26.398], [9.81, 6.172, 21.434], [7.746, 8.682, 26.774], [3.87, 7.374, 22.351], [5.23, 1.971, 16.859], [2.424, 2.49, 15.49], [7.809, 4.531, 23.199], [8.415, 0.345, 18.193], [5.858, 8.729, 20.956], [0.176, 10.129, 12.59], [10.356, 4.778, 18.712], [6.222, 8.081, 17.598], [6.678, 4.359, 13.453], [10.054, 7.416, 16.328], [7.935, 2.21, 18.193], [8.724, 4.063, 17.102], [4.575, 6.711, 15.887], [6.424, 9.818, 13.226], [1.242, 7.47, 16.565], [1.722, 8.748, 17.656], [6.189, 3.825, 20.424], [1.318, 7.251, 22.773], [7.131, 5.71, 16.49], [3.282, 2.192, 20.766], [3.952, 0.389, 20.719], [9.546, 5.969, 19.689], [1.598, 0.876, 17.581], [2.127, 4.568, 18.871], [8.998, 9.105, 15.131], [1.115, 1.547, 16.044], [5.748, 6.488, 17.091], [3.081, 4.869, 15.331], [1.84, 5.922, 17.039], [1.901, 7.773, 15.044], [9.366, 0.895, 19.705], [6.791, 0.218, 17.39], [0.761, 0.346, 14.869], [6.516, 0.712, 20.106], [3.817, 2.945, 19.352], [5.035, 5.785, 18.534]]}, "structure_after_r2SCAN": {"cell_angstrom": [10.5, 10.5, 32.0], "elements": "O Si O O O O Si O O O Si O O O Si O O Si O Si O Si O O O Si O Si Si O Si Si O O O O Si O O O O O Si O O O O O Si Si Si Si O O O O O O O O Si O O Si Si Si O O Si O Si O O Hf O Hf Hf Hf Hf O Hf O Hf Hf O O Hf O Hf O Hf O Hf O O Hf O O O Hf O Hf O O O O O O O O O O Hf O O O O O O O O O O O Hf Hf Hf O Hf O O Hf O O O O Hf O Hf O Hf O O O Na O O Tc O Na O O O O O Na O O Tc O O O O Tc O Tc O Na Na Tc Tc Na O O O O O O O O", "tags": "010100001001101001000101011101000010001111011110110101011011111010010011112211221221121212112222111112212221122121222111122212211112121112222121111111111111111111111111111111111111", "positions_angstrom": [[2.121, 7.28, 5.178], [5.878, 9.15, 9.755], [10.264, 1.556, 7.913], [5.373, 1.943, 14.079], [2.691, 8.242, 7.667], [8.355, 8.876, 6.732], [4.831, 10.38, 6.061], [0.05, 10.174, 5.952], [6.386, 1.616, 11.892], [6.27, 8.581, 8.3], [0.687, 0.964, 6.689], [2.351, 9.241, 11.472], [1.44, 2.517, 9.829], [10.127, 7.461, 5.549], [2.997, 7.878, 10.777], [0.096, 8.623, 7.964], [5.405, 4.219, 6.327], [5.3, 4.53, 9.834], [1.073, 3.748, 7.517], [0.381, 2.865, 8.672], [3.674, 9.359, 5.483], [9.043, 3.366, 10.798], [3.021, 3.514, 5.654], [7.139, 6.913, 12.771], [0.8, 4.905, 5.194], [5.262, 3.637, 14.067], [9.122, 0.415, 16.675], [5.636, 0.724, 13.004], [0.868, 6.426, 5.761], [8.358, 4.629, 11.545], [1.425, 3.586, 5.942], [3.498, 0.993, 8.284], [4.831, 1.484, 5.587], [4.603, 10.494, 7.654], [6.128, 0.296, 9.695], [6.742, 6.724, 6.57], [9.913, 8.779, 6.502], [4.023, 2.496, 7.886], [3.349, 0.676, 9.858], [1.822, 4.133, 11.947], [8.817, 8.956, 12.867], [5.93, 3.042, 9.664], [6.857, 8.356, 6.814], [3.768, 4.372, 10.329], [3.197, 6.55, 11.74], [9.783, 3.82, 9.412], [5.995, 5.372, 11.02], [1.055, 6.288, 7.38], [3.263, 4.89, 11.776], [7.053, 5.365, 12.251], [1.317, 7.613, 8.27], [7.366, 8.563, 12.458], [0.813, 2.128, 5.539], [6.889, 8.667, 10.904], [2.126, 0.716, 7.431], [4.23, 0.255, 12.362], [1.897, 1.318, 12.004], [6.137, 9.443, 5.818], [8.198, 2.081, 10.259], [1.758, 7.393, 9.805], [2.978, 0.262, 11.386], [10.171, 2.735, 11.799], [4.099, 4.278, 13.022], [5.452, 5.758, 6.941], [6.63, 1.711, 10.317], [3.242, 7.932, 6.149], [4.287, 6.706, 6.334], [4.394, 8.48, 10.143], [4.372, 2.923, 6.343], [5.309, 5.519, 8.547], [1.242, 2.703, 11.437], [9.916, 2.974, 15.843], [3.811, 0.471, 17.691], [5.708, 8.263, 22.403], [1.914, 3.731, 24.361], [3.665, 5.145, 24.847], [4.044, 7.144, 20.034], [9.008, 3.932, 22.227], [3.664, 10.392, 24.86], [5.419, 6.257, 24.567], [5.296, 0.804, 21.597], [8.913, 3.727, 24.365], [0.164, 5.142, 24.847], [2.011, 9.222, 22.229], [2.371, 6.101, 20.131], [1.914, 1.005, 24.564], [9.254, 8.245, 22.355], [3.663, 9.018, 26.332], [-0.42, 0.536, 20.914], [7.16, 3.77, 26.32], [2.207, 10.336, 18.66], [4.864, 4.058, 15.526], [8.915, 2.476, 25.949], [1.914, 8.979, 24.377], [3.661, 3.773, 26.318], [0.165, 10.39, 24.86], [4.0, 2.602, 21.639], [7.442, 7.576, 22.681], [9.642, 2.11, 21.953], [7.053, 2.901, 19.801], [3.478, 8.722, 18.834], [7.166, 5.143, 24.85], [0.164, 6.577, 26.378], [6.601, 10.196, 22.597], [3.665, 1.334, 26.377], [5.411, 3.732, 24.363], [5.412, 8.98, 24.377], [8.517, 4.113, 20.298], [0.109, 5.03, 22.705], [0.165, 1.333, 26.379], [0.167, 3.771, 26.318], [6.546, 2.452, 21.765], [1.915, 7.724, 25.956], [3.623, 5.098, 22.731], [7.17, 6.576, 26.38], [8.914, 1.0, 24.569], [5.416, 1.005, 24.566], [0.184, 10.144, 22.726], [9.664, 7.813, 18.495], [7.388, 6.336, 18.732], [8.878, 9.489, 20.942], [8.916, 6.255, 24.562], [8.912, 8.976, 24.376], [3.664, 6.578, 26.376], [5.436, 4.414, 21.983], [7.163, 10.39, 24.862], [5.415, 2.481, 25.948], [1.797, 3.785, 21.135], [1.879, 5.87, 22.063], [7.561, 9.617, 18.573], [5.434, 6.431, 21.274], [1.915, 2.481, 25.946], [3.732, 10.286, 22.71], [1.913, 6.257, 24.562], [1.175, 1.628, 19.786], [1.243, 9.697, 20.385], [5.259, 9.92, 18.562], [7.165, 1.331, 26.382], [8.916, 7.723, 25.956], [0.165, 9.018, 26.332], [5.416, 7.726, 25.958], [9.294, 6.607, 20.882], [7.16, 9.017, 26.334], [3.31, 7.692, 21.917], [4.936, 2.323, 16.942], [2.004, 2.724, 15.07], [7.227, 4.852, 22.756], [7.908, 0.662, 17.853], [5.318, 9.017, 20.512], [0.368, 9.586, 12.789], [9.909, 5.162, 18.3], [5.725, 8.364, 17.09], [6.617, 4.342, 13.441], [9.667, 7.839, 15.73], [7.34, 2.514, 17.776], [8.265, 4.309, 16.732], [4.219, 6.851, 15.361], [6.408, 9.787, 13.306], [0.846, 7.845, 15.96], [1.311, 9.024, 17.149], [5.601, 4.144, 19.99], [0.739, 7.58, 22.341], [6.748, 5.989, 16.117], [2.685, 2.514, 20.359], [3.421, 0.724, 20.232], [9.032, 6.396, 19.158], [1.177, 1.185, 17.209], [1.665, 4.963, 18.382], [8.287, 9.603, 15.004], [0.676, 1.84, 15.678], [5.323, 6.735, 16.645], [2.828, 4.925, 15.066], [1.404, 6.264, 16.381], [1.538, 8.263, 14.467], [8.809, 1.261, 19.347], [6.351, 0.44, 16.928], [0.293, 0.618, 14.546], [5.991, 1.004, 19.635], [3.231, 3.214, 18.91], [4.526, 6.088, 18.062]]}, "run_times": ["melt and quench of 2 cells with the learned potential PET-MAD, 64 runs (180 atoms): 3,535 to 6,091 s each on 4 vCPUs (AMD EPYC).", "r²SCAN relaxation, 128 runs (180 atoms): 208 to 1,401 s each on 16 vCPUs (AMD EPYC, Intel Xeon).", "HSE06 single point (180 atoms): 2,008 s on 16 vCPUs (AMD EPYC)."]}